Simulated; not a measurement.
{"series": "Wet etching by water, with 3 further water molecules: Ge–SiH₃, with H or OH on the centre", "what_changes": "the number of OH groups on the centre", "about": "These values are gathered from the members' own records, and the series may have further members that aren't given here. A pair of members is compared in the methods that have both. The methods disagree on it if two put it in opposite orders, each by more than any stated margin, and it's otherwise too close to tell if one is within that margin. Signs are counted likewise. A percentage is null where the mean size is within the margin. Agreement between methods doesn't show that they're right.", "quantities": [{"quantity": "the free-energy barrier at 25 °C, in kJ/mol, as the largest rise from the separate reactants, their complex or an intermediate", "methods_and_checks": ["Each cluster is a free molecule, whose name gives the bond that breaks after a dash, or as atoms 1 and 2 of its SMILES, and one step's rate isn't a film's etch rate. The functionals' values are def2-TZVPD single points by PySCF 2.15.1, in SMD water unless another continuum is named, on B3LYP-D4's structures, which a learned potential proposed, and with B3LYP-D4's vibrations. Any CCSD(T) is Psi4 1.11's DLPNO, with MP2's correction to the basis limit and ωB97M-V's solvation. The separate reactants are the cluster alone, and the etchant with its waters, each at 1 mol/L but for water, which is pure. Every method's barrier is along the path whose top is the lowest found by ωB97M-V, though it may start from a minimum beside that path, and every method's highest free energy is on that same path, which needn't be the lowest by the other methods. These calculations missed their check against measurements. ωB97M-V's barriers are 13 kJ/mol (17%) off on average for molecules in water, and order 49 of 53 clearly different pairs rightly, but its differences are about as far off as the measured ones are large. Against films' etch rates it's 27 kJ/mol (30%) off for Si, Ge and their compounds, and 44 (54%) too low for metals' oxides. It orders only 24 of 35 clear pairs of films rightly, and wrongly makes nitride faster than silica in dilute HF, and Ge slower than Si in H₂O₂."], "members": [{"member": "GeH₃–SiH₃", "note": "Direct.", "ωB97M-V": 195.6, "PBE0-D3(BJ)": 194.1, "r²SCAN-D4": 195.5, "LC-ωPBE-D3(BJ)": 207.3, "CCSD(T)": 213.7, "ωB97M-V in C-PCM": 210.5}, {"member": "GeH₂(OH)–SiH₃", "note": "Direct.", "ωB97M-V": 168.4, "PBE0-D3(BJ)": 162.2, "r²SCAN-D4": 160.2, "LC-ωPBE-D3(BJ)": 179.2, "CCSD(T)": 182.3, "ωB97M-V in C-PCM": 177.4}, {"member": "GeH(OH)₂–SiH₃", "note": "Direct.", "ωB97M-V": 165.2, "PBE0-D3(BJ)": 156.1, "r²SCAN-D4": 152.5, "LC-ωPBE-D3(BJ)": 176.5, "CCSD(T)": 180.3, "ωB97M-V in C-PCM": 172.5}, {"member": "Ge(OH)₃–SiH₃", "note": "Associative.", "ωB97M-V": 171.9, "PBE0-D3(BJ)": 162.8, "r²SCAN-D4": 159.8, "LC-ωPBE-D3(BJ)": 181.9, "ωB97M-V in C-PCM": 182.3}], "agreement": {"margin": 4.0, "all methods": {"on_each_member's_sign": {"agree": 4, "disagree": 0}, "on_each_pair's_order": {"agree": 4, "disagree": 0, "too_close_to_tell": 2}}, "PBE0-D3(BJ) against ωB97M-V": {"on_each_member's_sign": {"agree": 4, "disagree": 0}, "on_each_pair's_order": {"agree": 4, "disagree": 0, "too_close_to_tell": 2}, "mean_difference": -6.48, "mean_absolute_difference_as_percent_of_the_mean_size": 3.7, "mean_absolute_difference_in_changes_between_members_as_percent_of_their_mean_size": 27.1}, "r²SCAN-D4 against ωB97M-V": {"on_each_member's_sign": {"agree": 4, "disagree": 0}, "on_each_pair's_order": {"agree": 4, "disagree": 0, "too_close_to_tell": 2}, "mean_difference": -8.27, "mean_absolute_difference_as_percent_of_the_mean_size": 4.7, "mean_absolute_difference_in_changes_between_members_as_percent_of_their_mean_size": 44.0}, "LC-ωPBE-D3(BJ) against ωB97M-V": {"on_each_member's_sign": {"agree": 4, "disagree": 0}, "on_each_pair's_order": {"agree": 4, "disagree": 0, "too_close_to_tell": 2}, "mean_difference": 11.0, "mean_absolute_difference_as_percent_of_the_mean_size": 6.2, "mean_absolute_difference_in_changes_between_members_as_percent_of_their_mean_size": 5.9}, "ωB97M-V in C-PCM against ωB97M-V": {"on_each_member's_sign": {"agree": 4, "disagree": 0}, "on_each_pair's_order": {"agree": 4, "disagree": 0, "too_close_to_tell": 2}, "mean_difference": 10.4, "mean_absolute_difference_as_percent_of_the_mean_size": 5.9, "mean_absolute_difference_in_changes_between_members_as_percent_of_their_mean_size": 25.6}, "CCSD(T) against ωB97M-V": {"on_each_member's_sign": {"agree": 3, "disagree": 0}, "on_each_pair's_order": {"agree": 2, "disagree": 0, "too_close_to_tell": 1}, "mean_difference": 15.7, "mean_absolute_difference_as_percent_of_the_mean_size": 8.9, "mean_absolute_difference_in_changes_between_members_as_percent_of_their_mean_size": 13.8}}}, {"quantity": "the path's highest free energy above the separate reactants at 25 °C, in kJ/mol", "methods_and_checks": ["Each cluster is a free molecule, whose name gives the bond that breaks after a dash, or as atoms 1 and 2 of its SMILES, and one step's rate isn't a film's etch rate. The functionals' values are def2-TZVPD single points by PySCF 2.15.1, in SMD water unless another continuum is named, on B3LYP-D4's structures, which a learned potential proposed, and with B3LYP-D4's vibrations. Any CCSD(T) is Psi4 1.11's DLPNO, with MP2's correction to the basis limit and ωB97M-V's solvation. The separate reactants are the cluster alone, and the etchant with its waters, each at 1 mol/L but for water, which is pure. Every method's barrier is along the path whose top is the lowest found by ωB97M-V, though it may start from a minimum beside that path, and every method's highest free energy is on that same path, which needn't be the lowest by the other methods. These calculations missed their check against measurements. ωB97M-V's barriers are 13 kJ/mol (17%) off on average for molecules in water, and order 49 of 53 clearly different pairs rightly, but its differences are about as far off as the measured ones are large. Against films' etch rates it's 27 kJ/mol (30%) off for Si, Ge and their compounds, and 44 (54%) too low for metals' oxides. It orders only 24 of 35 clear pairs of films rightly, and wrongly makes nitride faster than silica in dilute HF, and Ge slower than Si in H₂O₂."], "members": [{"member": "GeH₃–SiH₃", "ωB97M-V": 195.6, "PBE0-D3(BJ)": 194.1, "r²SCAN-D4": 195.5, "LC-ωPBE-D3(BJ)": 207.3, "CCSD(T)": 213.7, "ωB97M-V in C-PCM": 210.5}, {"member": "GeH₂(OH)–SiH₃", "ωB97M-V": 168.4, "PBE0-D3(BJ)": 162.2, "r²SCAN-D4": 160.2, "LC-ωPBE-D3(BJ)": 179.2, "CCSD(T)": 182.3, "ωB97M-V in C-PCM": 177.4}, {"member": "GeH(OH)₂–SiH₃", "ωB97M-V": 165.2, "PBE0-D3(BJ)": 156.1, "r²SCAN-D4": 152.5, "LC-ωPBE-D3(BJ)": 176.5, "CCSD(T)": 180.3, "ωB97M-V in C-PCM": 172.5}, {"member": "Ge(OH)₃–SiH₃", "ωB97M-V": 171.9, "PBE0-D3(BJ)": 162.8, "r²SCAN-D4": 159.8, "LC-ωPBE-D3(BJ)": 181.9, "ωB97M-V in C-PCM": 182.3}], "agreement": {"margin": 4.0, "all methods": {"on_each_member's_sign": {"agree": 4, "disagree": 0}, "on_each_pair's_order": {"agree": 4, "disagree": 0, "too_close_to_tell": 2}}, "PBE0-D3(BJ) against ωB97M-V": {"on_each_member's_sign": {"agree": 4, "disagree": 0}, "on_each_pair's_order": {"agree": 4, "disagree": 0, "too_close_to_tell": 2}, "mean_difference": -6.48, "mean_absolute_difference_as_percent_of_the_mean_size": 3.7, "mean_absolute_difference_in_changes_between_members_as_percent_of_their_mean_size": 27.1}, "r²SCAN-D4 against ωB97M-V": {"on_each_member's_sign": {"agree": 4, "disagree": 0}, "on_each_pair's_order": {"agree": 4, "disagree": 0, "too_close_to_tell": 2}, "mean_difference": -8.27, "mean_absolute_difference_as_percent_of_the_mean_size": 4.7, "mean_absolute_difference_in_changes_between_members_as_percent_of_their_mean_size": 44.0}, "LC-ωPBE-D3(BJ) against ωB97M-V": {"on_each_member's_sign": {"agree": 4, "disagree": 0}, "on_each_pair's_order": {"agree": 4, "disagree": 0, "too_close_to_tell": 2}, "mean_difference": 11.0, "mean_absolute_difference_as_percent_of_the_mean_size": 6.2, "mean_absolute_difference_in_changes_between_members_as_percent_of_their_mean_size": 5.9}, "ωB97M-V in C-PCM against ωB97M-V": {"on_each_member's_sign": {"agree": 4, "disagree": 0}, "on_each_pair's_order": {"agree": 4, "disagree": 0, "too_close_to_tell": 2}, "mean_difference": 10.4, "mean_absolute_difference_as_percent_of_the_mean_size": 5.9, "mean_absolute_difference_in_changes_between_members_as_percent_of_their_mean_size": 25.6}, "CCSD(T) against ωB97M-V": {"on_each_member's_sign": {"agree": 3, "disagree": 0}, "on_each_pair's_order": {"agree": 2, "disagree": 0, "too_close_to_tell": 1}, "mean_difference": 15.7, "mean_absolute_difference_as_percent_of_the_mean_size": 8.9, "mean_absolute_difference_in_changes_between_members_as_percent_of_their_mean_size": 13.8}}}, {"quantity": "the free energy of the whole reaction with the neutral reagent, between separate molecules with no explicit water at 25 °C, in kJ/mol", "methods_and_checks": ["Each cluster is a free molecule, whose name gives the bond that breaks after a dash, or as atoms 1 and 2 of its SMILES, and one step's rate isn't a film's etch rate. The functionals' values are def2-TZVPD single points by PySCF 2.15.1, in SMD water unless another continuum is named, on B3LYP-D4's structures, which a learned potential proposed, and with B3LYP-D4's vibrations. Any CCSD(T) is Psi4 1.11's DLPNO, with MP2's correction to the basis limit and ωB97M-V's solvation. The separate reactants are the cluster alone, and the etchant with its waters, each at 1 mol/L but for water, which is pure.", "Against eight measured equilibria, ωB97M-V's net reactions are 28 kJ/mol (109%) too favourable for the four in which HF replaces a borate's OH, and 6 (47%) off on average for the rest."], "members": [{"member": "GeH₃–SiH₃", "ωB97M-V": -11.3, "PBE0-D3(BJ)": 3.7, "r²SCAN-D4": -5.9, "LC-ωPBE-D3(BJ)": -3.1, "CCSD(T)": -4.5, "ωB97M-V in C-PCM": -10.2}, {"member": "GeH₂(OH)–SiH₃", "ωB97M-V": -36.8, "PBE0-D3(BJ)": -22.3, "r²SCAN-D4": -33.7, "LC-ωPBE-D3(BJ)": -29.0, "CCSD(T)": -31.3, "ωB97M-V in C-PCM": -36.5}, {"member": "GeH(OH)₂–SiH₃", "ωB97M-V": -41.2, "PBE0-D3(BJ)": -27.7, "r²SCAN-D4": -39.7, "LC-ωPBE-D3(BJ)": -33.9, "CCSD(T)": -36.7, "ωB97M-V in C-PCM": -42.2}, {"member": "Ge(OH)₃–SiH₃", "ωB97M-V": -31.9, "PBE0-D3(BJ)": -18.5, "r²SCAN-D4": -29.5, "LC-ωPBE-D3(BJ)": -26.4, "CCSD(T)": -27.9, "ωB97M-V in C-PCM": -35.8}], "agreement": {"margin": 4.0, "all methods": {"on_each_member's_sign": {"agree": 3, "disagree": 0, "too_close_to_tell": 1}, "on_each_pair's_order": {"agree": 5, "disagree": 0, "too_close_to_tell": 1}}, "PBE0-D3(BJ) against ωB97M-V": {"on_each_member's_sign": {"agree": 3, "disagree": 0, "too_close_to_tell": 1}, "on_each_pair's_order": {"agree": 5, "disagree": 0, "too_close_to_tell": 1}, "mean_difference": 14.1, "mean_absolute_difference_as_percent_of_the_mean_size": 46.5, "mean_absolute_difference_in_changes_between_members_as_percent_of_their_mean_size": 6.1}, "r²SCAN-D4 against ωB97M-V": {"on_each_member's_sign": {"agree": 4, "disagree": 0}, "on_each_pair's_order": {"agree": 6, "disagree": 0}, "mean_difference": 3.1, "mean_absolute_difference_as_percent_of_the_mean_size": 10.2, "mean_absolute_difference_in_changes_between_members_as_percent_of_their_mean_size": 13.1}, "LC-ωPBE-D3(BJ) against ωB97M-V": {"on_each_member's_sign": {"agree": 3, "disagree": 0, "too_close_to_tell": 1}, "on_each_pair's_order": {"agree": 5, "disagree": 0, "too_close_to_tell": 1}, "mean_difference": 7.2, "mean_absolute_difference_as_percent_of_the_mean_size": 23.8, "mean_absolute_difference_in_changes_between_members_as_percent_of_their_mean_size": 9.1}, "CCSD(T) against ωB97M-V": {"on_each_member's_sign": {"agree": 4, "disagree": 0}, "on_each_pair's_order": {"agree": 5, "disagree": 0, "too_close_to_tell": 1}, "mean_difference": 5.2, "mean_absolute_difference_as_percent_of_the_mean_size": 17.2, "mean_absolute_difference_in_changes_between_members_as_percent_of_their_mean_size": 9.9}, "ωB97M-V in C-PCM against ωB97M-V": {"on_each_member's_sign": {"agree": 4, "disagree": 0}, "on_each_pair's_order": {"agree": 5, "disagree": 0, "too_close_to_tell": 1}, "mean_difference": -0.875, "mean_absolute_difference_as_percent_of_the_mean_size": 5.2, "mean_absolute_difference_in_changes_between_members_as_percent_of_their_mean_size": 17.2}}}]}